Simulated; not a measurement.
{"formula": "Ca2Mg(AsO4)2·2H2O", "space_group": "P2_1/c", "property": "a calculation that gave no result", "of": {"calculation": "Bader's analysis"}, "method": {"name": "Bader's analysis, for the crystal as relaxed in r²SCAN", "program": "dft"}, "notes": ["The remaining notes are on the crystal's structure and ground state.", "The gap in r²SCAN is typically 20 to 30% too narrow, by our tests."], "structure": {"cell": {"a": 5.795, "b": 12.909, "c": 5.625, "beta": 107.7}, "sites": [["Ca", "4e", 0.4364, 0.1211, 0.7641], ["Mg", "2a", 0, 0, 0], ["H", "4e", 0.1008, 0.2071, 0.9989], ["H", "4e", 0.3007, 0.1497, 0.2005], ["As", "4e", 0.2173, 0.6209, 0.0691], ["O", "4e", 0.0559, 0.1757, 0.503], ["O", "4e", 0.1845, 0.1376, 0.0339], ["O", "4e", 0.2367, 0.5365, 0.8435], ["O", "4e", 0.2784, 0.5539, 0.3424], ["O", "4e", 0.4446, 0.7053, 0.0788]], "relaxed_in": "r²SCAN", "starting_structure": "a calculated one from the Materials Project"}, "ground_state": {"method": "r²SCAN", "program": "dft", "energy_above_hull_meV_per_atom": 0, "magnetic_order": "none"}, "notes_on_the_results": {"notes": ["The DFT code has no result, since this run didn't finish."]}, "run_times": {"this_calculation": ["r²SCAN single point with Bader charges, stopped by an error, 3 runs (38 atoms, 96 k-points): 81 s to 3.7 min each on 16 vCPUs (Intel Xeon), summing to 6.7 min."]}}